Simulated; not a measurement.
{"formula": "MnRhZn2", "space_group": "Fm-3m", "property": "magnetocrystalline anisotropy and orbital moments", "method": {"name": "r²SCAN with spin–orbit coupling, in the projected form, by second variation, summed by tetrahedra", "program": "dft", "known_error": "On 20 ferromagnetic metals in our tests, given their measured structures and orders, it had the measured easy direction for 16 and the anisotropy constant within a factor of two for 10, but another order can reverse its sign. r²SCAN has no unique form for spins that can tilt. On 60 random magnets with small cells, in the DFT code but with smearing, older PAW data and coarser k-meshes, the spin–orbit part in its multicollinear form, which we trust less, differed from the projected form's by a median of 21%, and had the other sign for 6. In the projected form, second variation came within 10% of self-consistent runs for 56 of the 58 of those that had both."}, "notes": ["In the calculated order, spins are opposed in half of the Mn–Mn pairs at 4.25 Å and in all at 6.02 Å. The real crystal's pattern can be another.", "The anisotropy is for 0 K, and includes the dipolar energy. We haven't tested the orbital moments against measurements.", "The remaining notes are on the crystal's structure and ground state.", "r²SCAN can give a metal moments that are too large, or that the real one lacks, and can choose the wrong order."], "caution": "The crystal's structure or ground state is in some doubt; see the notes after the results.", "structure": {"cell": {"a": 6.016}, "sites": [["Mn", "4a", 0, 0, 0], ["Rh", "4b", 0.5, 0.5, 0.5], ["Zn", "8c", 0.25, 0.25, 0.25]], "relaxed_in": "r²SCAN", "starting_structure": "a calculated one from the Open Quantum Materials Database"}, "values": {"anisotropy_constant_MJ_per_m3": -1.31, "anisotropy_energy_meV_per_magnetic_atom": -0.44, "easy_plane_at_right_angles_to": "[1 1 −1]", "direction_is_clear_of_the_k_point_error": true, "orbital_moments_μB": {"spins along [1 1 −1]": {"Mn": 0.016}, "spins along [1 −1 0]": {"Mn": 0.017}}}, "ground_state": {"method": "r²SCAN", "program": "dft", "energy_above_hull_meV_per_atom": 0, "magnetic_order": "antiferromagnetic"}, "notes_on_the_results": {"notes": ["Spin–orbit coupling is added to the collinear state by second variation. In r²SCAN the spin moments within atomic spheres are Mn ±3.83 μB.", "The spins lie in the plane at right angles to [1 1 −1]. Along [1 1 −1] they cost 0.44 meV per magnetic atom more, so K = −1.31 MJ/m³, to within about 0.02 from the k-points and how they are summed. The order has less symmetry than the crystal, and this is for the domain whose spins are reversed by the shortest step along [110] and kept by that along [011].", "In meV per magnetic atom, the energy along [1 −1 0] less that along [1 1 −1] is made of −0.366 from spin–orbit coupling in second variation with smearing, −0.005 from removing the smearing and −0.074 from the dipolar fields between the atoms (without a sample's shape). Half the change in each element's spin–orbit energy is Mn −0.009, Rh −0.370, Zn +0.024. That splits what two elements cause together equally between them, and would add up to the first part if second order were exact.", "Orbital moments are means over a site's atoms, projected on orthogonalised (Löwdin) atomic orbitals, in second variation, and positive where parallel to the atom's spin.", "The dipolar part is summed over the spin density of the run without spin–orbit coupling. It leaves out each atom's field on itself, taking an atom to be all the points that lie nearest to it. With touching spheres as the atoms, it would be −0.073 meV per magnetic atom, in place of −0.074.", "In its projected form, r²SCAN sees the spin density only along the direction that is being tested, so a tilt of the spins away from that direction has no exchange field.", "The finest k-mesh has 10,584 points. The directions' energies are summed on it by tetrahedra, which have no smearing but converge more slowly with the k-mesh. The density, the spin and orbital moments and the elements' shares have a Gaussian smearing of 0.1 eV. The PAW data and the cutoff, of 528 eV, are the defaults of the DFT code.", "The remaining notes are on the crystal's structure and ground state.", "In its magnetic order, a distortion strains the crystal by up to 0.3%, which is averaged out in the structure that is given."]}, "run_times": {"this_property": ["r²SCAN single point (8 atoms, 392 k-points, spin-polarised): 16 s on 4 vCPUs (Intel Xeon).", "NumPy and SciPy, dipolar sum over the spin density: 4 s on 4 vCPUs (Intel Xeon).", "r²SCAN single point with force-theorem magnetic anisotropy, continued from the converged state, 3 runs (8 atoms, 392 k-points, spin-polarised): from 45 s to 5.5 min (10,584-point k-mesh for the non-self-consistent bands) on 4 vCPUs (Intel Xeon), summing to 8.7 min.", "Together these used 36 vCPU-minutes."]}}